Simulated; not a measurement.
{"formula": "BiCu3O2(SeO3)2I", "space_group": "Pmmn", "property": "relaxed structure and formation energy", "method": {"name": "r²SCAN+rVV10", "program": "dft", "known_error": "On layered crystals in our tests, it missed measured formation enthalpies by 0.08 eV per atom and volumes by 1.9% on average. Its competing phases and elements may have used any of our builds. Put on one zero, their energies agreed within 0.13 meV per atom in nine of ten, but about one magnetic run in fifty ended in another state."}, "notes": ["A learned potential took the relaxation's first steps, and DFT finished it. No distortion of lower symmetry was looked for, except any that an order of spins or orbitals brings, so the crystal may be unstable against one.", "The values with spin–orbit coupling rest on a further run, with no atom moved and the spins started along c. All the others leave it out. In our tests on four compounds of Pb, formation energies lay 0.12 eV per atom below measured enthalpies on average without the coupling, and 0.03 below with it.", "The hull is built from a list of measured and predicted phases of these elements, in the same method. Most of those were relaxed by a learned potential and then loosely by DFT, which in a few left the potential's cell as it was.", "In our tests the cohesive energies of 22 transition metals missed by 0.4 eV per atom on average, and a compound carries its elements' errors in proportion.", "Without spin–orbit coupling, which lowers free atoms of Tl, Pb, Bi and Po, the cohesive energy is too high.", "A label such as Cu1 counts that element's sites, in the structure's order.", "Our list of phases has no other structure of this formula, so none was compared.", "r²SCAN binds monovalent Cu in oxides too weakly against divalent Cu and the metal, by about 0.1 eV for each Cu atom in our test against measurement. So it makes Cu₂O unstable against CuO and Cu, though the real one is stable. r²SCAN binds monovalent Cu in halides too weakly against divalent Cu and the metal, by 0.3 to 0.5 eV for each Cu atom in our tests against measurement. So it makes the real CuCl, CuBr and CuI unstable, and halides with less Cu too stable.", "Without a U, the gap in r²SCAN+rVV10 of a compound with moments on an open d shell can be several times too narrow.", "r²SCAN+rVV10 can choose the wrong magnetic order, or give one to a crystal that really has none."], "caution": "Some of these results are doubtful; see the notes after them.", "values": {"formation_energy_eV_per_atom": -0.914, "energy_above_hull_meV_per_atom": 0, "cohesive_energy_eV_per_atom": 3.89, "band_gap_eV": 0.6, "gap_is_direct": false, "least_direct_gap_eV": 0.71, "density_g_per_cm3": 5.98, "volume_Å3_per_atom": 15.04, "magnetic_order": "ferromagnetic", "kind_of_order_is_decided_in_this_method": false, "net_moment_μB_per_formula_unit": 3.0, "formation_energy_with_spin_orbit_eV_per_atom": -0.879, "band_gap_with_spin_orbit_eV": 0.52, "dimensions_of_bonding": 2, "is_polar": false, "nearest_neighbours_Å": {"Se–O": 1.69, "Cu–O": 1.94, "Bi–O": 2.27, "Cu–I": 3.14}, "neighbours": {"Bi": "8 O (2 at 2.27, 4 at 2.46 and 2 at 2.85 Å)", "Cu1 and Cu2": "4 O at 1.94 to 1.97 Å and 2 I at 3.14 to 3.19 Å [CuO₄I₂ octahedron, uneven bonds, angles 82 to 97°]", "Se": "3 O (1 at 1.69 and 2 at 1.72 Å) [SeO₃ trigonal pyramid]", "I": "6 Cu (4 at 3.14 and 2 at 3.19 Å)", "O1": "3 Cu (2 at 1.94 and 1 at 1.95 Å) and 1 Bi at 2.27 Å", "O2": "1 Se at 1.69 Å, 1 Cu at 1.96 Å (Se–O–Cu 126°) and 1 Bi at 2.85 Å", "O3": "1 Se at 1.72 Å, 1 Cu at 1.97 Å (Se–O–Cu 126°) and 1 Bi at 2.46 Å"}, "shortest_distances_of_other_pairs_Å": {"Cu–Cu": 3.18, "Cu–Se": 3.25, "Bi–Cu": 3.28}, "lowest_mixture_of_other_formulas": [{"formula": "Bi2(SeO3)3", "space_group": "P2_1/c", "share_of_atoms": 0.467, "formation_energy_eV_per_atom": -1.105, "structure_is_from": "the Materials Project"}, {"formula": "CuO", "space_group": "C2/c", "share_of_atoms": 0.267, "formation_energy_eV_per_atom": -0.803, "structure_is_from": "the Materials Project"}, {"formula": "CuSeO3", "space_group": "Pbca", "share_of_atoms": 0.167, "formation_energy_eV_per_atom": -0.832, "structure_is_from": "the Materials Project"}, {"formula": "Cu3I4", "space_group": "P-43m", "share_of_atoms": 0.078, "formation_energy_eV_per_atom": -0.217, "structure_is_from": "OQMD"}, {"formula": "I2", "share_of_atoms": 0.022}], "energy_above_that_mixture_meV_per_atom": -28}, "structure": {"origin_choice": 2, "cell": {"a": 6.362, "b": 9.709, "c": 7.303}, "sites": [["Bi", "2a", 0.25, 0.25, 0.2436], ["Cu", "2a", 0.25, 0.25, 0.7948], ["Cu", "4c", 0, 0, 0], ["Se", "4e", 0.25, 0.5554, 0.6119], ["I", "2b", 0.25, 0.75, 0.166], ["O", "4e", 0.25, 0.1138, 0.9918], ["O", "4e", 0.25, 0.1176, 0.5915], ["O", "8g", 0.0404, 0.5833, 0.7558]], "relaxed_in": "r²SCAN+rVV10", "before_relaxation": {"source": "a calculated one from the Materials Project", "space_group": "Pmmn", "origin_choice": 2, "cell": {"a": 6.467, "b": 9.824, "c": 7.448}, "sites": [["Bi", "2a", 0.25, 0.25, 0.2413], ["Cu", "2a", 0.25, 0.25, 0.7952], ["Cu", "4c", 0, 0, 0], ["Se", "4e", 0.25, 0.5567, 0.6154], ["I", "2b", 0.25, 0.75, 0.1708], ["O", "4e", 0.25, 0.1143, 0.9918], ["O", "4e", 0.25, 0.1173, 0.5931], ["O", "8g", 0.0394, 0.5851, 0.7591]]}}, "notes_on_the_results": {"notes": ["Through its 8 O, Bi shares edges with 6 Cu, and corners with 6 Se. Through its 2 I and 4 O, each Cu shares edges with 2 Bi and 4 Cu, and corners with 6 Cu (Cu–I–Cu 101 to 170°) and 2 Se. Through its 3 O, Se shares corners with 3 Bi and 3 Cu.", "The strongest bonds, judged by their lengths, form layers, and the shortest contact between those is Bi–O at 2.85 Å.", "The formation energy is relative to rhombohedral Bi, fcc Cu, trigonal Se, solid I₂ and O₂ molecules.", "The relaxed crystal is itself among the listed phases, one from the Materials Project, and the Materials Project or the COD lists a sample in its space group.", "The magnetic order is undecided, since the lowest states are too close to rank with confidence.", "The gap depends on the order: in r²SCAN+rVV10 and on the same k-points, another state, with opposed spins and no net moment, has a gap that is 0.09 eV wider.", "The band gap is indirect, from Γ to the zone-boundary point k = (0, 0, 0.5). Both edges of the gap belong to the minority spin. The least direct gap within one spin lies at Γ. Here k is in the reciprocal axes of the conventional cell.", "Spin–orbit coupling changes the gap by at most a third, and on average narrows the direct gaps by under a third of the least one, so the bands are taken not to be inverted by it. Its band edges weren't searched for again with spin–orbit coupling, so its gap with that may be too wide."]}, "run_times": {"relaxation_and_ground_state": ["The learned potential PET-MAD, first guess at the structure, which DFT may not use (30 atoms): 15 s on 4 vCPUs (AMD EPYC).", "r²SCAN+rVV10 single point, 23 runs: from 9 s (30 atoms, 54 k-points, light settings) to 49 s (60 atoms, 24 k-points, spin-polarised, light settings) on 16 vCPUs (AMD EPYC), summing to 9.7 min.", "r²SCAN+rVV10 relaxation, 4 runs (spin-polarised): from 32 s (30 atoms, 96 k-points, 2 steps) to 78 s (60 atoms, 48 k-points, 2 steps) on 16 vCPUs (AMD EPYC), summing to 3.1 min.", "r²SCAN+rVV10 single point with band energies, 4 runs (30 atoms, spin-polarised): from 24 s (24 k-points, bands at 18 k-points) to 69 s (96 k-points, bands at 73 k-points) on 16 vCPUs (AMD EPYC), summing to 2.9 min.", "r²SCAN+rVV10+SOC single point with band energies (30 atoms, 24 k-points, bands at 18 k-points): 65 s on 16 vCPUs (AMD EPYC).", "Together these used 4.5 vCPU-hours."]}}